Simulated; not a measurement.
{"formula": "Y2TiVO6", "space_group": "P2_1/c", "property": "band gap", "method": {"name": "HSE06, without phonons or spin–orbit coupling", "program": "dft", "known_error": "In our tests on seven magnetic oxides of Ti or V, HSE06's gap was 0.9 to 2.2 eV wider than the measured one."}, "notes": ["HSE06 can hold up moments and open a false gap in a compound that is really a metal, as many with one d electron or a mixed valence are.", "Coordinates of k are in the reciprocal axes of the conventional cell.", "The remaining notes are on the crystal's structure and ground state.", "r²SCAN+U can choose the wrong magnetic order, or give one to a crystal that really has none."], "caution": "The crystal's structure or ground state is in some doubt; see the notes after the results.", "values": {"band_gap_eV": 1.72, "gap_type": "indirect, but nearly direct", "valence_top_at": "zone-boundary point k = (0, 0.5, 0.5)", "conduction_bottom_at": "zone-boundary point k = (0.5, 0, 0)", "least_direct_gap_eV": 1.73, "least_direct_gap_at": "zone-boundary point k = (0.5, 0, 0)", "sizes_of_the_largest_moments_within_atomic_spheres_μB": {"V": 2.12}}, "structure": {"cell": {"a": 5.305, "b": 5.648, "c": 9.263, "beta": 124.21}, "sites": [["Y", "4e", 0.2714, 0.0692, 0.7518], ["Ti", "2a", 0, 0, 0], ["V", "2d", 0.5, 0, 0.5], ["O", "4e", 0.1234, 0.0469, 0.242], ["O", "4e", 0.2444, 0.7062, 0.0635], ["O", "4e", 0.3565, 0.1858, 0.0556]], "relaxed_in": "r²SCAN+U (U = 1.4 eV on Ti and 1 eV on V)", "starting_structure": "a calculated one from the Alexandria database"}, "ground_state": {"method": "r²SCAN+U", "program": "dft", "energy_above_hull_meV_per_atom": 0, "band_gap_eV": 0.94, "magnetic_order": "antiferromagnetic"}, "notes_on_the_results": {"notes": ["The remaining notes are on the crystal's structure and ground state.", "The lowest calculated mixture of competing phases rests on the fitted energy of V, with which that metal's compounds are usually off by 0.1 eV for each of its atoms, and seldom by over 0.3. Alloys and other metal-rich compounds of V are left out in r²SCAN+U, and one of them might lower the mixture."]}, "run_times": {"this_property": ["HSE06 single point with band energies (20 atoms, 36 k-points, bands at 7 k-points, spin-polarised): 66 s on 16 vCPUs (AMD EPYC)."]}}